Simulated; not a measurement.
{"fragment": "SiOCH(CH2N(CH3)2)(CH3)", "formula": "SiC5H12NO", "face": "Ni(111)", "about": "Part of a network of reactions for the thermal atomic layer deposition of Ni on itself. The slab was cut from the crystal at rev-vdW-DF2's lattice (a = 3.497 Å), and is 6.1 Å thick, with its lowest 50% of atoms held. It's a magnet in rev-vdW-DF2, with up to 0.7 μB on an atom, and the learned potentials that proposed its structures take no spin. In rev-vdW-DF2's tests of this slab with Cl, CO and an adatom, a finer k-mesh than the energies' moved an energy of adsorption by up to 0.01 eV (0.8%), a wider cell (where the site was the same) by 0.007 eV (0.4%), and more held layers by 0.01 eV (0.6%), where the percentages are of those energies' mean size. r²SCAN+rVV10 makes the clean slab a stronger magnet than rev-vdW-DF2 does (0.81 μB an atom against 0.65), and can stand apart on it: counted from CH₄ and H₂, it puts a C atom 0.48 eV higher, against at most 0.13 on the pure metals without spin.", "method": "Plane-wave PAW DFT. rev-vdW-DF2 made the structures and vibrations, from starts that learned potentials proposed, and r²SCAN+rVV10, optB88-vdW and RPBE are single points on those structures. optB88-vdW is close kin to rev-vdW-DF2, so their agreement shows little, and RPBE has no dispersion, so it binds large fragments too weakly. A star marks what is adsorbed. Each fragment is alone in its cell on a clean face, where a film that grows is crowded and rough. Energies are electronic, with no zero-point energy unless they say so. The slab is Ni64, with its lowest 32 atoms held, in a cell of 0.85 nm² by 25 Å, with a dipole correction. Its k-mesh is 2×2 shifted for structures and 3×3 shifted for energies, which are extrapolated from a Gaussian smearing of 0.2 eV. Each energy had a search for lower electronic states. rev-vdW-DF2's also tested for a magnet, and the other methods have spin only where it found one. Free molecules and solids were relaxed in rev-vdW-DF2 too, in cells and meshes of their own, and each method has one cutoff for them and the slab. Atoms count as bonded within 1.22 times the sum of their covalent radii plus 0.1 Å, and hollows of different stacking aren't told apart. Wavenumbers are with the slab held still, so by the reduced mass the stretch of a bond to one of its atoms is too low, by up to about half where that atom is much the lighter.", "search": "The learned potential PET-MAD relaxed 112 starts, which were made by docking it at random sites. It then tried 96 changes to the lowest. Another learned potential relaxed 144 more starts. DFT relaxed 5 of the proposed structures.", "known_errors": ["Against 9 binding energies of H, O and small molecules on Ru, Rh and Ir, derived from measurements, the mean absolute error was 0.33 eV (29% of the mean size) in rev-vdW-DF2, 0.49 (43%) in r²SCAN+rVV10, 0.33 (29%) in optB88-vdW and 0.29 (25%) in RPBE. In rev-vdW-DF2, all of them were too strong. RPBE's error is mostly that of NH₃ and two alkanes, which it binds too weakly or not at all. In rev-vdW-DF2, 7 differences between them of over 0.2 eV (0.61 on average) were 25% off, and 100% had the right sign. So rev-vdW-DF2 missed our pass mark (0.2 eV and 25%, with differences under 50% off and 85% right in sign). Trends between faces are barely tested. No measured case had a halogen, a precursor or a large ligand, or was on Mo or a compound.", "A random 75 early fragments were searched again, about three times as hard and from another seed. In rev-vdW-DF2 that found a state over 0.1 eV lower (3% of a mean formation energy) in 6 of them, by at most 0.8 eV. The larger ones among them had had about 50 to 65 starts on PET-MAD, where later ones have 112."], "first_starts_that_became_something_else_on_PET-MAD": {"cyclo[CH(CH3)CH2N(CH3)2SiO]*": 8}, "formation_energy_eV": {"reaction": "5 CH4(g) + NH3(g) + H2O(g) + SiH4(g) → SiOCH(CH2N(CH3)2)(CH3)* + 8.5 H2(g)", "rev-vdW-DF2": 1.82, "r²SCAN+rVV10": 2.27, "optB88-vdW": 1.72, "RPBE": 4.75, "range": "3.03 eV, 115% of their mean size (0.55 eV without RPBE)", "signs": "agree"}, "in_rev-vdW-DF2": {"bonded": "N to 1 Ni; Si to 3 Ni", "bonds_to_the_slab_Å": {"N10–Ni(s)": [2.23], "Si20–Ni(s)": [2.16, 2.17, 2.19]}, "own_bonds_Å": {"C1–C5": 1.52, "C5–C7": 1.54, "C7–N10": 1.49, "N10–C11": 1.48, "N10–C15": 1.48, "C5–O19": 1.46, "O19–Si20": 1.65}, "bader_charge_e": 0.61, "bader_charges_e": {"C1": 0.04, "C5": 0.45, "C7": 0.29, "N10": -0.91, "C11": 0.28, "C15": 0.27, "O19": -1.33, "Si20": 1.35}, "work_function_eV": {"clean": 5.33, "with_it": 3.93}, "d_band_centre_of_the_bonded_atoms_when_clean_eV": -1.46, "moment_of_the_cell_μB": {"clean": 41.45, "with_it": 39.89}, "largest_move_of_a_slab_atom_Å": 0.34, "wavenumbers_cm-1": "57 65 88 119 123 162 197 211 224 233 252 288 299 327 344 366 426 452 480 509 780 825 889 895 933 978 1000 1022 1072 1091 1114 1144 1156 1210 1259 1300 1333 1355 1365 1379 1403 1414 1421 1426 1433 1436 1442 1449 2796 2865 2869 2877 2949 2951 2972 2986 2997 3014 3020 3031", "poses_and_their_eV_above_it_on_the_structures_mesh": [["N to 1 Ni; Si to 3 Ni", 0.0], ["N to 1 Ni; Si to 3 Ni", 0.02], ["N to 1 Ni; Si to 3 Ni", 0.1], ["N to 1 Ni; Si to 4 Ni", 0.1]], "structure_Å": "C1 0.00 0.00 4.60; H2 -1.05 0.27 4.80; H3 0.38 -0.58 5.45; H4 0.59 0.92 4.51; C5 0.11 -0.81 3.32; H6 -0.23 -0.20 2.46; C7 -0.68 -2.13 3.33; H8 -0.05 -2.93 2.91; H9 -0.93 -2.40 4.38; N10 -1.95 -2.13 2.54; C11 -2.84 -1.04 3.00; H12 -2.42 -0.06 2.75; H13 -3.00 -1.11 4.10; H14 -3.81 -1.13 2.50; C15 -2.62 -3.42 2.86; H16 -2.82 -3.49 3.94; H17 -3.58 -3.48 2.31; H18 -1.98 -4.26 2.55; O19 1.52 -1.13 3.14; Si20 2.04 -1.26 1.58; Ni(s) -1.68 -2.02 0.34; Ni(s) 0.77 -2.06 -0.02; Ni(s) 3.35 -2.06 0.05; Ni(s) 2.05 0.20 -0.02"}, "run_times": ["a search for a fragment's poses with the learned potential PET-MAD (84 atoms): 849 s on 16 vCPUs (AMD EPYC).", "relaxations with a learned potential, and not DFT (84 atoms): 43 s on one shared H100.", "rev-vdW-DF2 relaxation of a slab, 6 runs (64 to 84 atoms): 78 to 470 s each on 16 vCPUs (AMD EPYC, Intel Xeon).", "rev-vdW-DF2 single point on a slab, with a search for lower electronic states, 3 runs (64 to 84 atoms): 123 to 247 s each on 16 vCPUs (AMD EPYC).", "r²SCAN+rVV10 single point on a slab, with a search for lower electronic states, 2 runs (64 to 84 atoms): 859 to 1,732 s each on 16 vCPUs (AMD EPYC, Intel Xeon).", "optB88-vdW single point on a slab, with a search for lower electronic states, 2 runs (64 to 84 atoms): 452 to 463 s each on 16 vCPUs (Intel Xeon).", "RPBE single point on a slab, with a search for lower electronic states, 2 runs (64 to 84 atoms): 167 to 187 s each on 16 vCPUs (AMD EPYC, Intel Xeon).", "rev-vdW-DF2 force constants of an adsorbate by finite differences in the DFT code, 4 runs (84 atoms): 681 to 1,054 s each on 16 vCPUs (AMD EPYC, Intel Xeon)."]}